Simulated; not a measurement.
{"material": "amorphous SiO₂/largely crystalline HfO₂ with an oxide layer of Ga", "family": "dipole layers between amorphous silica and largely crystalline hafnia", "design": {"dopant": "Ga", "codopant": null, "share": 50}, "added_cations_1e14_per_cm2": {"Ga": 7.26}, "method": "Learned potentials made this structure. NEP89 quenched the two films, and PET-MAD relaxed them, and then, with every mass set to 25 u, melted the middle of the stack at 5000 K, held it at 3200 K for 4.5 ps, cooled it to 1400 K in 9 ps and then to 100 K, and relaxed it. r²SCAN at 500 eV (PAW, Γ point, dipole correction) then relaxed it for up to 12 steps, towards 0.12 eV/Å. Atoms tagged 0 stayed where the potentials put them, and those tagged 2 moved as one body. The undoped stacks' and crystalline oxides' values were calculated beforehand in the DFT code, with the same PAW files. A threshold shift is the vacuum step of a blank, which is the same stack with a layer of HfO₂, less this stack's.", "check_against_measurements": "This method missed its check: for six elements, differences between mean shifts were 0.32 V off, where 0.25 was allowed and predicting no change gives 0.44. That supports a large change's direction, and not its size. The other quantities are unchecked. No measured shift was compared for Ga.", "limits": "There is no silicon channel, gate metal or fixed charge, and the layer was put at the interface by hand. The potentials have no explicit long-range electrostatics. PET-MAD's energies favour large dipoles more than r²SCAN's do, so it probably exaggerates differences between layers. The slab's free faces can set its gap. The melt's height is fixed by an assumed volume for each oxide, which the added thickness mostly repeats.", "note": "This is one small glass. Its step scatters from glass to glass by 0.6 to 1.2 V, depending on the layer, so only the mean of many is a prediction. A state's shares are as the DFT code divides it among the atoms, and another division would give other shares.", "zero_of_the_shifts": "The blank only adds HfO₂ to HfO₂, which should shift nothing, yet its vacuum step lies 0.26 ± 0.05 V from that of the stack with no layer, for an unknown cause. So the zero of these shifts is unsure by about that much, and those from the blank were mostly more negative than the measured ones.", "threshold_shift_of_all_cells_V": {"mean": 0.137, "standard_error": 0.067, "cells": 128, "mean_from_the_stack_with_no_layer": 0.402}, "r2SCAN": {"vacuum_step_hafnia_less_silica_eV": -0.998, "slab_gap_eV": 4.178, "highest_filled_state_shares": {"O": 0.95, "Si": 0.0, "Hf": 0.04, "Ga": 0.0}, "lowest_empty_state_shares": {"O": 0.58, "Si": 0.06, "Hf": 0.11, "Ga": 0.25}, "threshold_shift_V": 0.202, "largest_force_left_eV_per_angstrom": 0.083, "dopants": {"Ga": {"effective_coordination_number": 4.07, "oxygen_bond_angstrom": 1.856, "share_of_its_oxygens_on_Si": 0.4, "share_of_its_oxygens_on_Hf": 0.6}}, "Si_O_Si_bridges": 40, "oxygens_on_one_Si": 16, "O_O_bonds": 0}, "structure_from_the_learned_potentials": {"cell_angstrom": [10.5, 10.5, 29.0], "elements": "O Si O O Si O O O Si O O O Si Si O O Si O O Si Si Si O O O O O O O Si Si O O Si O Si Si O Si O O O O O O O Si O O Si O Si O Si O Si O O O Si O O O Si O O Si Si O O O O O O Hf O O Hf O Hf O Hf O O Hf O O O O O O Hf O O Hf Hf O O Hf O Hf O O O O O O Hf Hf Hf O Hf O Hf Hf O Hf O O O O Hf O O O Hf Hf O O Hf O O O Hf O O Hf O O O Hf O O O O O O O Ga O O O Ga O Ga Ga O Ga O Ga O Ga Ga O", "tags": "11101001111001111000000001101101110011010000100011111010011010010000101122212222121121212211212111112211211111222112112211221221122212111222122111111111111111111111", "positions_angstrom": [[2.175, 5.108, 17.85], [5.927, 8.412, 11.263], [5.904, 6.07, 9.418], [5.727, 4.44, 7.57], [3.25, 6.124, 18.508], [9.86, 3.636, 6.17], [4.069, 10.345, 7.909], [7.361, 7.974, 10.64], [9.481, 1.79, 14.913], [7.028, 3.914, 9.996], [4.59, 5.538, 14.059], [3.89, 1.062, 5.567], [5.192, 7.603, 6.355], [6.021, 1.134, 11.247], [0.574, 5.427, 10.413], [3.111, 6.021, 9.58], [1.52, 6.409, 9.585], [2.062, 2.992, 5.919], [9.553, 6.292, 6.328], [6.739, 4.906, 8.728], [4.602, 10.347, 6.364], [10.162, 10.208, 6.796], [0.714, 2.523, 8.107], [4.682, 3.587, 5.482], [3.867, 2.398, 7.825], [9.149, 8.953, 14.897], [2.524, 1.354, 12.583], [0.279, 1.008, 5.999], [8.9, 2.253, 9.271], [8.447, 8.623, 9.627], [3.622, 2.554, 6.206], [1.246, 7.889, 10.186], [5.084, 1.997, 12.218], [4.366, 6.983, 13.433], [6.201, 0.14, 6.531], [4.479, 6.776, 9.198], [0.198, 8.455, 11.297], [0.63, 1.323, 10.529], [4.22, 1.172, 8.851], [3.12, 1.35, 10.018], [7.399, 4.626, 5.594], [4.439, 8.884, 5.657], [8.222, 4.952, 8.041], [5.248, 6.187, 5.56], [5.615, 1.2, 9.66], [1.017, 6.368, 8.036], [5.783, 4.693, 5.978], [9.318, 7.638, 8.664], [9.579, 3.17, 15.744], [0.386, 4.358, 11.611], [1.137, 9.423, 12.229], [2.067, 1.915, 11.069], [10.316, 0.757, 15.912], [8.778, 4.847, 6.495], [6.051, 10.027, 11.696], [7.301, 9.563, 7.034], [8.658, 9.953, 6.255], [10.248, 1.676, 13.49], [3.488, 5.359, 19.94], [10.303, 7.266, 7.42], [7.518, 1.75, 11.4], [10.142, 0.188, 8.35], [4.367, 7.405, 7.725], [8.214, 2.957, 10.555], [7.586, 9.566, 8.637], [0.325, 8.695, 6.766], [10.347, 1.604, 9.118], [0.586, 2.57, 6.491], [9.41, 3.682, 11.363], [6.732, 8.081, 6.632], [9.531, 9.341, 10.597], [4.723, 8.077, 10.224], [8.739, 9.417, 21.503], [5.24, 6.695, 21.702], [1.741, 8.169, 23.088], [8.926, 6.195, 14.971], [3.482, 1.773, 23.512], [10.487, 0.332, 21.982], [5.233, 4.165, 21.506], [10.487, 5.581, 21.989], [3.885, 8.023, 14.688], [5.242, 8.168, 23.093], [3.96, 2.784, 15.279], [3.418, 10.214, 19.812], [6.988, 0.331, 21.989], [3.614, 2.864, 19.292], [6.986, 1.77, 23.517], [6.922, 8.171, 19.637], [10.49, 9.464, 23.455], [1.738, 6.694, 21.7], [10.326, 8.068, 19.633], [0.076, 1.13, 17.962], [1.737, 1.445, 21.696], [10.027, 7.375, 12.25], [8.734, 2.917, 23.093], [1.625, 3.801, 19.273], [2.808, 7.639, 18.671], [5.266, 3.406, 17.374], [3.768, 1.941, 17.261], [8.329, 8.019, 17.501], [1.734, 2.916, 23.089], [6.993, 9.464, 23.465], [6.474, 6.46, 16.103], [1.779, 2.248, 17.763], [3.49, 7.024, 23.512], [6.939, 3.951, 15.091], [7.111, 2.966, 19.292], [8.793, 4.309, 19.369], [8.706, 9.152, 19.312], [5.352, 4.706, 15.705], [10.486, 1.77, 23.513], [3.488, 5.581, 21.987], [8.739, 6.695, 21.701], [5.276, 9.605, 19.342], [1.539, 9.021, 19.456], [8.737, 1.448, 21.7], [0.336, 9.193, 15.753], [0.061, 5.175, 19.87], [3.492, 9.467, 23.464], [10.491, 7.022, 23.516], [0.105, 0.18, 19.816], [6.778, 6.806, 18.123], [5.245, 9.415, 21.507], [5.238, 1.444, 21.703], [6.904, 5.452, 19.786], [8.741, 8.168, 23.09], [6.987, 5.58, 21.99], [0.994, 7.463, 14.782], [10.157, 2.866, 18.968], [3.487, 0.331, 21.986], [6.978, 4.213, 23.467], [1.744, 9.416, 21.502], [3.366, 0.093, 16.676], [5.234, 2.919, 23.092], [5.67, 7.602, 12.66], [5.306, 8.446, 17.679], [5.252, 4.044, 19.308], [8.728, 4.167, 21.509], [6.992, 7.021, 23.518], [1.734, 4.166, 21.506], [4.669, 9.333, 15.961], [10.48, 4.213, 23.463], [3.483, 4.216, 23.464], [0.853, 9.67, 17.639], [6.596, 9.002, 15.224], [3.041, 7.182, 12.517], [4.787, 5.802, 17.953], [7.942, 1.345, 14.681], [10.299, 6.419, 13.766], [5.482, 0.721, 17.929], [8.618, 0.419, 18.007], [0.438, 4.868, 13.121], [4.142, 1.789, 13.742], [1.78, 9.949, 14.561], [7.119, 1.35, 18.507], [7.938, 7.72, 15.604], [8.27, 5.161, 17.628], [2.136, 8.331, 13.58], [5.052, 0.318, 14.472], [6.873, 0.029, 14.323], [6.985, 0.134, 19.93], [8.465, 4.611, 15.825], [1.027, 0.488, 13.234], [1.734, 3.452, 11.331]]}, "structure_after_r2SCAN": {"cell_angstrom": [10.5, 10.5, 29.0], "elements": "O Si O O Si O O O Si O O O Si Si O O Si O O Si Si Si O O O O O O O Si Si O O Si O Si Si O Si O O O O O O O Si O O Si O Si O Si O Si O O O Si O O O Si O O Si Si O O O O O O Hf O O Hf O Hf O Hf O O Hf O O O O O O Hf O O Hf Hf O O Hf O Hf O O O O O O Hf Hf Hf O Hf O Hf Hf O Hf O O O O Hf O O O Hf Hf O O Hf O O O Hf O O Hf O O O Hf O O O O O O O Ga O O O Ga O Ga Ga O Ga O Ga O Ga Ga O", "tags": "11101001111001111000000001101101110011010000100011111010011010010000101122212222121121212211212111112211211111222112112211221221122212111222122111111111111111111111", "positions_angstrom": [[1.795, 4.784, 17.677], [5.91, 8.353, 11.283], [5.909, 6.077, 9.416], [5.727, 4.44, 7.57], [2.874, 5.8, 18.332], [9.86, 3.636, 6.17], [4.069, 10.345, 7.909], [7.343, 7.964, 10.644], [9.189, 1.53, 14.739], [7.011, 3.898, 9.983], [4.389, 5.395, 13.926], [3.89, 1.062, 5.567], [5.192, 7.603, 6.355], [6.017, 1.115, 11.271], [0.601, 5.358, 10.381], [3.123, 6.005, 9.572], [1.527, 6.375, 9.577], [2.062, 2.992, 5.919], [9.553, 6.292, 6.328], [6.739, 4.906, 8.728], [4.602, 10.347, 6.364], [10.162, 10.208, 6.796], [0.714, 2.523, 8.107], [4.682, 3.587, 5.482], [3.867, 2.398, 7.825], [8.933, 8.568, 14.708], [2.427, 1.244, 12.553], [0.279, 1.008, 5.999], [8.886, 2.234, 9.255], [8.434, 8.612, 9.622], [3.622, 2.554, 6.206], [1.216, 7.852, 10.144], [5.024, 1.924, 12.212], [4.229, 6.869, 13.353], [6.201, 0.14, 6.531], [4.479, 6.776, 9.198], [0.159, 8.382, 11.259], [0.604, 1.292, 10.521], [4.22, 1.172, 8.851], [3.109, 1.356, 10.004], [7.399, 4.626, 5.594], [4.439, 8.884, 5.657], [8.222, 4.952, 8.041], [5.248, 6.187, 5.56], [5.602, 1.099, 9.691], [1.017, 6.368, 8.036], [5.783, 4.693, 5.978], [9.318, 7.638, 8.664], [9.196, 2.866, 15.643], [0.387, 4.318, 11.6], [1.11, 9.337, 12.164], [2.036, 1.867, 11.062], [9.961, 0.472, 15.769], [8.778, 4.847, 6.495], [6.113, 9.984, 11.851], [7.301, 9.563, 7.034], [8.658, 9.953, 6.255], [10.126, 1.557, 13.414], [3.09, 5.043, 19.774], [10.303, 7.266, 7.42], [7.497, 1.748, 11.386], [10.142, 0.188, 8.35], [4.367, 7.405, 7.725], [8.202, 2.943, 10.536], [7.586, 9.566, 8.637], [0.325, 8.695, 6.766], [10.347, 1.604, 9.118], [0.586, 2.57, 6.491], [9.402, 3.663, 11.331], [6.732, 8.081, 6.632], [9.506, 9.32, 10.597], [4.724, 8.103, 10.208], [8.339, 9.074, 21.357], [4.84, 6.352, 21.556], [1.341, 7.826, 22.942], [8.673, 5.931, 14.832], [3.082, 1.43, 23.365], [10.087, -0.011, 21.835], [4.833, 3.822, 21.359], [10.087, 5.238, 21.842], [3.734, 7.909, 14.597], [4.842, 7.825, 22.946], [3.638, 2.657, 15.163], [3.038, 9.894, 19.666], [6.588, -0.012, 21.843], [3.269, 2.561, 19.118], [6.586, 1.427, 23.371], [6.565, 7.863, 19.508], [10.09, 9.121, 23.309], [1.338, 6.351, 21.554], [9.953, 7.751, 19.495], [-0.304, 0.841, 17.824], [1.336, 1.102, 21.55], [9.971, 7.278, 12.174], [8.334, 2.574, 22.946], [1.238, 3.505, 19.122], [2.422, 7.312, 18.515], [4.995, 3.099, 17.246], [3.4, 1.722, 17.103], [7.98, 7.739, 17.376], [1.334, 2.574, 22.943], [6.593, 9.121, 23.319], [6.182, 6.222, 15.957], [1.405, 1.956, 17.641], [3.089, 6.682, 23.365], [6.608, 3.71, 14.925], [6.742, 2.634, 19.173], [8.405, 3.988, 19.22], [8.353, 8.853, 19.166], [5.034, 4.461, 15.574], [10.086, 1.427, 23.367], [3.088, 5.238, 21.84], [8.339, 6.352, 21.555], [4.898, 9.28, 19.219], [1.163, 8.693, 19.312], [8.337, 1.105, 21.553], [0.066, 8.962, 15.614], [-0.327, 4.854, 19.722], [3.092, 9.124, 23.317], [10.091, 6.679, 23.37], [-0.296, -0.144, 19.672], [6.424, 6.525, 17.981], [4.845, 9.072, 21.36], [4.838, 1.101, 21.557], [6.518, 5.14, 19.64], [8.341, 7.825, 22.943], [6.587, 5.237, 21.844], [0.871, 7.276, 14.717], [9.77, 2.557, 18.828], [3.087, -0.012, 21.84], [6.577, 3.87, 23.32], [1.344, 9.073, 21.356], [3.03, -0.103, 16.506], [4.834, 2.576, 22.945], [5.582, 7.5, 12.63], [4.94, 8.136, 17.563], [4.902, 3.74, 19.159], [8.328, 3.824, 21.362], [6.592, 6.678, 23.371], [1.334, 3.823, 21.36], [4.484, 9.232, 15.914], [10.08, 3.87, 23.316], [3.083, 3.873, 23.317], [0.503, 9.385, 17.516], [6.38, 8.845, 15.119], [2.936, 7.108, 12.409], [4.413, 5.492, 17.77], [7.724, 1.013, 14.325], [10.105, 6.308, 13.723], [5.131, 0.365, 17.714], [8.248, 0.133, 17.862], [0.408, 4.814, 13.106], [3.975, 1.657, 13.669], [1.536, 9.793, 14.515], [6.736, 1.038, 18.342], [7.642, 7.466, 15.468], [7.902, 4.855, 17.48], [2.016, 8.196, 13.548], [4.821, 0.182, 14.388], [6.579, -0.266, 13.976], [6.58, -0.164, 19.778], [8.148, 4.357, 15.662], [0.905, 0.373, 13.178], [1.734, 3.402, 11.344]]}, "run_times": ["melt and quench of 2 cells with the learned potential PET-MAD, 64 runs (164 atoms): 2,658 to 6,344 s each on 4 vCPUs (AMD EPYC, Intel Xeon).", "r²SCAN relaxation, 128 runs (164 atoms): 89 to 1,094 s each on 16 vCPUs (AMD EPYC, Intel Xeon).", "HSE06 single point, 4 runs (164 atoms): 358 to 728 s each on 16 vCPUs (AMD EPYC, Intel Xeon)."]}